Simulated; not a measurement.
{"film": "amorphous In–Ga–Zn oxide (In:Ga:Zn = 2:1:3)", "defect": "one added H", "method": "Plane-wave PAW DFT in VASP 6.6.1, with the potentials In_d, Ga_d_GW, Zn, O and H, at 450 eV, in a periodic amorphous cell of about 72 metal atoms, made self-consistent at the one k-point (¼, ¼, ¼). Each run begins with a rough one in PBEsol, which in a charged cell gives a BRMIX warning, as it starts from neutral atoms. Every run is a single point at a structure that r²SCAN relaxed in our DFT code, in a cell that a learned potential had quenched. A defect's structure is a minimum from a search about one site. It needn't be the lowest there, nor its charge the stable one. The cell has one defect for about 100 O, and a uniform background cancels any charge. Its O are matched to the perfect film's by the least movement, which also names any vacant site, and a distance from the defect is from the nearest of that site and its H. r²SCAN and LAK are meta-GGAs, and HSE06 is a screened hybrid. A quadrupole coupling, as NMR sees it, is C_Q = eQV_zz/h, where V_zz is the largest principal value in size of the electric field gradient at the nucleus, with the atoms at rest and no spin. η is that tensor's asymmetry, from 0 to 1, and near 1 the sign of C_Q means little. Q is 2.85783 for ²H, −25.58 for ¹⁷O, 772 for ¹¹⁵In, 107 for ⁷¹Ga and 122 for ⁶⁷Zn, in mb (Pyykkö, Mol. Phys. 116, 1328, 2018), the last good to 8%. The cores are frozen, so their polarisation is left out. The atoms described are any H, any hydroxyl's O, the nearest metal to any H on metal and, where electrons are trapped, the nearby metal or pair of metals whose spheres gain most s electrons in r²SCAN. Beside an H, those must also match the metals that hold the electrons in our DFT code. If that leaves no O or no metal, the most changed one is added, which is that within 4 Å whose 1s level the defect moves most, up or down. In, Ga and Zn count as bonded to O within 2.65, 2.35 and 2.5 Å, and to H within 2.45, 2.2 and 2.25, and H to O within 1.3.", "film's_making": "The film is modelled by 7 cubic, periodic and stoichiometric cells of 162 atoms, with no surface and no hydrogen of their own. A learned potential cooled each from a melt, at 10 K/ps from 1,900 to 700 K, at no pressure. 3 more of this film's cells were dropped for beginning to crystallise. r²SCAN relaxed the cells to zero pressure, though a cube keeps a shear stress of about 1 GPa, and aged them: it put a vacancy (neutral, and +2) or a proton at each O, or a hydride beside each metal atom, relaxed, undid that and relaxed again, and kept any form that was over 0.04 eV lower with no O–O or metal–metal bond. A wider search can still find lower ones. A sputtered or ALD film isn't made so, and its structure may differ.", "known_errors": "Against PySCF's r²SCAN with all electrons in 11 small molecules, the gradients at In, Ga and Zn were on average 10 to 12% too small with the usual potentials, and 2 to 4% with semicore ones, which free the next s and p shells. With either they were about 4% too small at O, and 3% too large at H. In four cells of amorphous InGaZnO₄, semicore potentials raised In's by 10%, Ga's by 9% and Zn's by 4%. No value here is corrected for that. In five defects' cells with the usual potentials, a cutoff of 600 eV or four k-points moved an element's in r²SCAN by under 1% on average. No larger cell was tried, and no second code has repeated a film.", "lab_check": "Against seven measured couplings of Zn, Ga and O in crystalline oxides and hydroxides, r²SCAN's median miss was 20%, which misses our bar of 15%, LAK's 20% and HSE06's 18%. r²SCAN's were 20 to 26% too small at three Ga, 43% at the one Zn, and up to 17% too large at three O. With semicore potentials, which we tried afterwards, its median miss was 18%. We found none at In or H, or in a film.", "series": "Quadrupole couplings: added H atoms in amorphous In–Ga–Zn oxide (In:Ga:Zn = 2:1:3)", "cell": {"name": "cell 7, site 80", "atoms_with_no_defect": "In24 Ga12 Zn36 O90", "side_Å": 12.76, "film's_density_g/cm³": 6.06}, "charge": "−1", "hydrogen_is": "a hydroxyl", "atoms_within_4_Å_of_the_defect_or_described_below,_by_their_numbers_in_this_cell,_xyz_in_Å": "H 162: 0.00 0.00 0.00; O 147: 0.58 -0.64 0.53; O 74: -0.79 1.13 -0.65; Ga 33: -0.63 -1.78 1.31; Zn 65: 2.16 0.54 1.25; O 78: 2.41 0.59 -0.81; Ga 34: -0.60 2.50 0.55; O 101: 0.19 -1.43 -2.21; O 134: 0.58 1.90 1.81; In 13: 0.99 1.88 -1.80; In 4: 2.03 -1.54 -1.26; O 124: -2.05 -2.05 0.15; Zn 57: -2.48 1.03 -1.51; O 80: -1.01 -1.01 2.91; Zn 68: -1.40 -2.37 -1.71; Zn 50: -0.13 0.71 3.30; O 116: 0.45 3.53 -0.59; O 119: 0.05 1.24 -3.48; O 157: 0.25 -3.38 1.62; O 152: 2.96 -1.10 2.11; Zn 69: -3.64 -1.00 0.52; In 16: 2.63 -3.10 0.89", "about_this_form": ["Its H is bonded as at charge +1, and metals nearby trap the two further electrons. Except in Ga-rich films with no In, such forms nearly always lie over their site's form at +1 in HSE06, even with the Fermi level at the conduction edge.", "The film doesn't go back once this defect is undone, so its changes include a lasting rearrangement."], "nuclei": [{"nucleus": "²H of atom 162", "is": "a hydroxyl's H", "neighbours_(and_how_many_O_each_metal_has)": "nearest O at 1.015 and 1.52 Å; its O has Ga at 1.83 Å (4 O), Zn at 2.11 Å (5 O), In at 2.47 Å (4 O)", "C_Q_MHz": {"r²SCAN": 0.156, "LAK": 0.152, "HSE06": 0.156}, "η": {"r²SCAN": 0.12, "LAK": 0.13, "HSE06": 0.12}}, {"nucleus": "¹⁷O of atom 147", "is": "a hydroxyl's O", "neighbours_(and_how_many_O_each_metal_has)": "Ga at 1.83 Å (4 O), Zn at 2.11 Å (5 O), In at 2.47 Å (4 O); H at 1.015 Å", "from_the_defect_Å": 1.02, "in_the_perfect_film": "Ga at 1.92 Å (4 O), In at 2.06 Å (5 O), In at 2.08 Å (5 O), Zn at 2.33 Å (5 O)", "moved_from_there_Å": 2.16, "in_the_perfect_film_in_r²SCAN": {"C_Q_MHz": 3.17, "η": 0.77}, "C_Q_MHz": {"r²SCAN": 4.24, "LAK": 4.29, "HSE06": 4.35}, "η": {"r²SCAN": 0.7, "LAK": 0.81, "HSE06": 0.67}}, {"nucleus": "¹¹⁵In of atom 4", "is": "a metal with a share of the trapped electrons", "neighbours": "O at 2.07, 2.21, 2.34 and 2.47 Å; nearest metal In at 2.72 Å", "from_the_defect_Å": 2.84, "in_the_perfect_film": "O at 2.02, 2.08, 2.10, 2.30 and 2.31 Å; nearest metal Zn at 3.24 Å", "moved_from_there_Å": 0.74, "s_electrons_gained_in_r²SCAN": 0.13, "in_the_perfect_film_in_r²SCAN": {"C_Q_MHz": -302, "η": 0.18}, "C_Q_MHz": {"r²SCAN": -323, "LAK": -337, "HSE06": -343}, "η": {"r²SCAN": 0.94, "LAK": 0.9, "HSE06": 0.93}}, {"nucleus": "¹¹⁵In of atom 16", "is": "a metal with a share of the trapped electrons", "neighbours": "O at 2.08, 2.30, 2.30, 2.37 and 2.51 Å; nearest metal In at 2.72 Å", "from_the_defect_Å": 4.16, "in_the_perfect_film": "O at 2.06, 2.06, 2.13, 2.19 and 2.21 Å; nearest metal Zn at 2.95 Å", "moved_from_there_Å": 0.32, "s_electrons_gained_in_r²SCAN": 0.1, "in_the_perfect_film_in_r²SCAN": {"C_Q_MHz": -201, "η": 0.98}, "C_Q_MHz": {"r²SCAN": -441, "LAK": -456, "HSE06": -466}, "η": {"r²SCAN": 0.33, "LAK": 0.32, "HSE06": 0.33}}], "other_atoms_within_4_Å": {"columns": "the atom (and its neighbours), its distance from the defect in Å, C_Q in MHz in the perfect film in r²SCAN, the same here in r²SCAN, LAK and HSE06, and η here in r²SCAN", "rows": ["O 74 (InGaZn) 1.52 3.34 2.71 2.51 2.84 0.38", "Ga 33 (4 O) 2.30 18.6 -6.6 -6.7 -7.0 0.54", "Zn 65 (5 O, was 4 O) 2.56 -17.2 15.8 16.2 15.8 0.43", "O 78 (In2Zn2) 2.61 1.46 0.84 0.87 -0.80 0.81", "Ga 34 (4 O) 2.63 9.6 9.2 9.4 9.7 0.46", "O 101 (In2Zn) 2.64 5.27 6.22 5.85 6.47 0.39", "O 134 (InGaZn2, was InGaZn) 2.69 -3.93 2.57 2.47 2.69 0.98", "In 13 (5 O) 2.79 159 210 207 220 0.69", "O 124 (GaZn2) 2.90 4.47 3.56 3.26 3.73 0.74", "Zn 57 (4 O) 3.08 -25.5 16.7 17.0 -17.0 0.98", "O 80 (Ga2Zn, was GaZn2) 3.24 5.20 5.86 5.50 6.03 0.25", "Zn 68 (4 O) 3.24 19.5 18.7 19.0 19.3 0.92", "Zn 50 (4 O) 3.38 -26.9 19.8 20.1 20.4 0.59", "O 116 (In2Ga) 3.60 4.03 4.20 3.82 4.48 0.21", "O 119 (In2Zn) 3.69 4.35 4.30 3.96 4.55 0.45", "O 157 (In2GaZn, was InGaZn) 3.76 4.12 1.23 1.18 1.33 0.78", "O 152 (InZn3) 3.80 -2.07 1.95 1.88 1.99 0.94", "Zn 69 (4 O, was 3 O) 3.81 51.9 25.3 25.9 25.9 0.17"]}, "run_times": ["r²SCAN ground state, with core levels and field gradients, in VASP, 2 runs (162 to 163 atoms): 465 to 617 s each on 16 vCPUs (AMD EPYC, Intel Xeon).", "LAK ground state, with core levels and field gradients, in VASP (163 atoms): 868 s on 16 vCPUs (AMD EPYC).", "HSE06 ground state, with core levels and field gradients, in VASP (163 atoms): 2,996 s on 16 vCPUs (AMD EPYC)."]}